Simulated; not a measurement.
{"formula": "CoRh6Pt2", "space_group": "C2/m", "property": "relaxed structure and formation energy", "method": {"name": "r²SCAN", "program": "dft", "known_error": "On magnetic metals in our tests, it missed measured formation enthalpies by 0.08 eV per atom and volumes by 2% on average. Its competing phases and elements may have used any of our builds. Put on one zero, their energies agreed within 0.13 meV per atom in nine of ten, but about one magnetic run in fifty ended in another state."}, "notes": ["A learned potential took the relaxation's first steps, and DFT finished it. No distortion of lower symmetry was looked for, except any that an order of spins or orbitals brings, so the crystal may be unstable against one.", "The values with spin–orbit coupling rest on a further run, with no atom moved and the spins started along c. All the others leave it out.", "The hull is built from a list of measured and predicted phases of these elements, in the same method. Most of those were relaxed by a learned potential and then loosely by DFT, which in a few left the potential's cell as it was.", "In our tests the cohesive energies of 22 transition metals missed by 0.4 eV per atom on average, and a compound carries its elements' errors in proportion.", "The states at the Fermi level are averaged over about 0.1 eV.", "A label such as Rh1 counts that element's sites, in the structure's order.", "The formation energy is relative to ferromagnetic fcc Co (lower in r²SCAN than its usual form), fcc Rh and fcc Pt.", "Our list of phases has no other structure of this formula, so none was compared.", "r²SCAN puts the magnetic metals Cr, Fe and Co too low in energy beside many of their compounds, so one that has been made can seem unstable, most of all where that element is among its competing phases. In our tests, the formation energies of CoSb, Co₂P, Zr₂Co, HfCo₂, FeGe, FeSi and Cr₃Si lay about 0.1 to 0.2 eV per atom above measured ones, but those of Pt's alloys with Cr or Fe (CrPt₃, FePt, FePt₃ and Fe₃Pt) lay about as far below.", "r²SCAN can give a metal moments that are too large, or that the real one lacks, and can choose the wrong order."], "caution": "Some of these results are doubtful; see the notes after them.", "values": {"formation_energy_eV_per_atom": -0.023, "energy_above_hull_meV_per_atom": 28, "cohesive_energy_eV_per_atom": 5.44, "band_gap_eV": 0.0, "states_at_fermi_level_per_eV_per_atom": 1.24, "unenhanced_sommerfeld_coefficient_mJ_per_K2_per_mol_of_atoms": 2.92, "density_g_per_cm3": 14.17, "volume_Å3_per_atom": 13.88, "magnetic_order": "ferromagnetic", "kind_of_order_is_decided_in_this_method": false, "net_moment_μB_per_formula_unit": 4.67, "formation_energy_with_spin_orbit_eV_per_atom": -0.023, "band_gap_with_spin_orbit_eV": 0.0, "states_at_fermi_level_with_spin_orbit_per_eV_per_atom": 1.25, "dimensions_of_bonding": 3, "is_polar": false, "nearest_neighbours_Å": {"Co–Rh": 2.66, "Rh–Pt": 2.66, "Rh–Rh": 2.66}, "neighbours": {"Co": "8 Rh (2 at 2.66, 2 at 2.67 and 4 at 2.68 Å) and 4 Pt at 2.69 Å [cuboctahedron]", "Rh1": "7 Rh at 2.66 to 2.79 Å, 1 Co at 2.66 Å and 4 Pt (2 at 2.71 and 2 at 2.76 Å) [cuboctahedron]", "Rh2": "1 Co at 2.67 Å, 8 Rh (1 at 2.68, 4 at 2.69 and 3 at 2.75 Å) and 3 Pt (2 at 2.69 and 1 at 2.72 Å) [cuboctahedron]", "Rh3": "8 Rh at 2.66 to 2.74 Å, 2 Pt at 2.66 Å and 2 Co at 2.68 Å [cuboctahedron]", "Pt": "9 Rh at 2.66 to 2.76 Å, 2 Co at 2.69 Å and 1 Pt at 2.74 Å [cuboctahedron]"}, "shortest_distances_of_other_pairs_Å": {"Co–Co": 3.83}, "lowest_mixture_of_other_formulas": [{"formula": "Rh", "share_of_atoms": 0.667}, {"formula": "CoPt2", "space_group": "I4/mmm", "share_of_atoms": 0.333, "formation_energy_eV_per_atom": -0.152, "structure_is_from": "Alexandria"}], "energy_above_that_mixture_meV_per_atom": 28}, "structure": {"cell": {"a": 11.401, "b": 3.827, "c": 6.034, "beta": 108.35}, "sites": [["Co", "2a", 0, 0, 0], ["Rh", "4i", 0.1137, 0, 0.6765], ["Rh", "4i", 0.2216, 0, 0.3277], ["Rh", "4i", 0.336, 0, 0.0019], ["Pt", "4i", 0.4442, 0, 0.6701]], "relaxed_in": "r²SCAN", "before_relaxation": {"source": "a calculated one from the Alexandria database", "space_group": "C2/m", "cell": {"a": 11.534, "b": 3.849, "c": 6.078, "beta": 108.37}, "sites": [["Co", "2a", 0, 0, 0], ["Rh", "4i", 0.1131, 0, 0.6735], ["Rh", "4i", 0.2217, 0, 0.3274], ["Rh", "4i", 0.335, 0, 0.0025], ["Pt", "4i", 0.4447, 0, 0.6728]]}}, "notes_on_the_results": {"notes": ["The magnetic order is undecided, since the lowest states are too close to rank with confidence."]}, "run_times": {"relaxation_and_ground_state": ["The learned potential PET-OMat, first guess at the structure, which DFT may not use (9 atoms): 11 s on 4 vCPUs (AMD EPYC).", "r²SCAN single point, 2 runs (9 atoms): 16 s (72 k-points, spin-polarised) and 17 s (360 k-points, light settings) on 4 vCPUs (AMD EPYC).", "r²SCAN single point, 15 runs (spin-polarised): from 10 s (9 atoms, 360 k-points, light settings) to 48 s (18 atoms, 210 k-points, light settings) on 16 vCPUs (AMD EPYC), summing to 6.0 min.", "r²SCAN relaxation, 2 runs (spin-polarised): 23 s (9 atoms, 360 k-points, 5 steps) and 45 s (18 atoms, 180 k-points, 4 steps) on 16 vCPUs (AMD EPYC).", "r²SCAN single point with band energies (9 atoms, 864 k-points, bands at 465 k-points, spin-polarised): 36 s on 16 vCPUs (AMD EPYC).", "r²SCAN single point with density of states (9 atoms, 240 k-points, 1,920-point k-mesh for the density of states, spin-polarised): 22 s on 16 vCPUs (AMD EPYC).", "r²SCAN+SOC single point with density of states (9 atoms, 240 k-points, 1,920-point k-mesh for the density of states): 99 s on 16 vCPUs (AMD EPYC).", "Together these used 2.6 vCPU-hours."]}}